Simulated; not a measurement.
{"formula": "C26H48Cl2P2Pd", "space_group": "P1", "property": "Bader charges", "method": {"name": "r²SCAN+rVV10, with Bader's analysis of the density", "program": "our DFT code", "known_error": "In our tests on over 100 crystals, our DFT code's and VASP's mean charges of an element differed by 0.01 e in the median, and by about 0.3 e at most, in perchlorates, where our DFT code's match a calculation with all the electrons."}, "notes": ["Sites are numbered by element in the order of the structure's list, and are given only where an element's atoms differ by 0.05 e or more.", "A Bader charge is not an oxidation state: in a salt it's usually smaller, and in an alloy it also counts how the atoms share the space.", "Our own script averages the atoms' charges, and gives any maximum of the density on a bond between two like atoms of a non-metal or metalloid to those atoms.", "The remaining notes are on the crystal's structure and ground state.", "In a crystal of molecules, the gap in r²SCAN+rVV10 was typically 35 to 45% narrower than by G₀W₀ in our tests."], "values": {"mean_charges_e": {"Pd": 0.22, "C": -0.12, "P": 1.85, "H": 0.01, "Cl": -0.63}, "charges_of_unlike_sites_e": {"C1": 0.02, "C2": 0.02, "C3": 0.01, "C4": -0.58, "C5": 0.03, "C6": 0.03, "C7": -0.55, "C8": 0.02, "C9": 0.02, "C10": 0.02, "C11": 0.01, "C12": -0.6, "C13": -0.61, "C14": -0.55, "C15": 0.02, "C16": 0.02, "C17": 0.03, "C18": 0.03, "C19": 0.02, "C20": 0.02, "C21": 0.03, "C22": 0.02, "C23": 0.02, "C24": 0.03, "C25": 0.02, "C26": -0.57, "H1": -0.01, "H2": 0.0, "H3": 0.04, "H4": 0.0, "H5": 0.01, "H6": -0.01, "H7": -0.03, "H8": -0.02, "H9": 0.01, "H10": 0.03, "H11": -0.01, "H12": 0.03, "H13": -0.01, "H14": -0.01, "H15": 0.04, "H16": -0.01, "H17": -0.01, "H18": 0.0, "H19": 0.04, "H20": 0.0, "H21": 0.01, "H22": 0.0, "H23": -0.01, "H24": 0.1, "H25": -0.02, "H26": 0.08, "H27": 0.03, "H28": 0.01, "H29": 0.02, "H30": -0.01, "H31": -0.02, "H32": 0.0, "H33": 0.0, "H34": 0.0, "H35": 0.0, "H36": 0.01, "H37": 0.03, "H38": 0.02, "H39": 0.0, "H40": -0.02, "H41": 0.01, "H42": -0.01, "H43": 0.04, "H44": -0.01, "H45": 0.0, "H46": 0.04, "H47": 0.02, "H48": -0.01}, "mean_basin_volumes_Å3": {"Pd": 20.4, "C": 8.5, "P": 9.5, "H": 6.7, "Cl": 32.1}}, "structure": {"cell": {"a": 7.286, "b": 9.201, "c": 10.705, "alpha": 94.21, "beta": 108.22, "gamma": 100.04}, "sites": [["Pd", "1a", 0.0006, 0.0037, 0.0005], ["C", "1a", 0.0304, 0.3908, 0.2005], ["C", "1a", 0.0462, 0.8363, 0.5873], ["C", "1a", 0.083, 0.2171, 0.6678], ["C", "1a", 0.1205, 0.7067, 0.1691], ["C", "1a", 0.1787, 0.3564, 0.6238], ["C", "1a", 0.201, 0.5003, 0.3034], ["C", "1a", 0.2337, 0.1686, 0.7836], ["C", "1a", 0.2687, 0.4833, 0.7387], ["C", "1a", 0.2847, 0.6273, 0.2397], ["C", "1a", 0.3255, 0.2961, 0.8995], ["C", "1a", 0.3425, 0.9961, 0.3788], ["C", "1a", 0.342, 0.8076, 0.9979], ["C", "1a", 0.3596, 0.9153, 0.8991], ["C", "1a", 0.4103, 0.9865, 0.2569], ["C", "1a", 0.4187, 0.4358, 0.8547], ["C", "1a", 0.4872, 0.1428, 0.2297], ["C", "1a", 0.51, 0.0837, 0.4997], ["C", "1a", 0.5877, 0.2388, 0.4732], ["C", "1a", 0.6539, 0.2292, 0.3517], ["C", "1a", 0.6763, 0.6571, 0.5994], ["C", "1a", 0.7605, 0.6195, 0.4902], ["C", "1a", 0.8386, 0.7399, 0.7256], ["C", "1a", 0.8689, 0.4688, 0.1262], ["C", "1a", 0.8804, 0.7579, 0.4615], ["C", "1a", 0.9509, 0.5977, 0.0631], ["C", "1a", 0.9589, 0.8781, 0.6945], ["P", "1a", 0.1397, 0.9965, 0.8424], ["P", "1a", 0.2175, 0.8746, 0.1091], ["H", "1a", 0.0202, 0.1288, 0.5831], ["H", "1a", 0.0689, 0.3889, 0.5407], ["H", "1a", 0.0586, 0.7502, 0.2413], ["H", "1a", 0.0851, 0.3375, 0.1281], ["H", "1a", 0.1338, 0.9344, 0.5659], ["H", "1a", 0.1461, 0.7606, 0.6228], ["H", "1a", 0.1496, 0.5135, 0.771], ["H", "1a", 0.1504, 0.5473, 0.381], ["H", "1a", 0.2089, 0.3198, 0.9376], ["H", "1a", 0.215, 0.0497, 0.3571], ["H", "1a", 0.2949, 0.3305, 0.5862], ["H", "1a", 0.2508, 0.6992, 0.9471], ["H", "1a", 0.3179, 0.4435, 0.3532], ["H", "1a", 0.2928, 0.8848, 0.4011], ["H", "1a", 0.3542, 0.1408, 0.7512], ["H", "1a", 0.3376, 0.5826, 0.7065], ["H", "1a", 0.3456, 0.5816, 0.1673], ["H", "1a", 0.3648, 0.202, 0.2031], ["H", "1a", 0.3888, 0.8634, 0.8139], ["H", "1a", 0.4068, 0.7051, 0.3145], ["H", "1a", 0.4367, 0.2622, 0.9805], ["H", "1a", 0.4614, 0.09, 0.5864], ["H", "1a", 0.4804, 0.5257, 0.9384], ["H", "1a", 0.4854, 1.0082, 0.9452], ["H", "1a", 0.4696, 0.302, 0.4554], ["H", "1a", 0.4879, 0.7912, 0.0561], ["H", "1a", 0.5332, 0.9276, 0.2767], ["H", "1a", 0.5432, 0.4131, 0.8247], ["H", "1a", 0.5421, 0.135, 0.146], ["H", "1a", 0.5683, 0.7276, 0.5645], ["H", "1a", 0.6312, 0.0235, 0.5247], ["H", "1a", 0.5968, 0.5555, 0.6218], ["H", "1a", 0.7062, 0.3403, 0.3304], ["H", "1a", 0.6422, 0.5634, 0.3999], ["H", "1a", 0.708, 0.2994, 0.5606], ["H", "1a", 0.7785, 0.1725, 0.3709], ["H", "1a", 0.754, 0.3881, 0.0495], ["H", "1a", 0.7747, 0.7729, 0.8005], ["H", "1a", 0.7849, 0.8355, 0.4222], ["H", "1a", 0.8004, 0.5128, 0.1948], ["H", "1a", 0.8352, 0.6564, 0.0148], ["H", "1a", 0.8567, 0.5403, 0.522], ["H", "1a", 0.8561, 0.9514, 0.657], ["H", "1a", 0.9359, 0.6648, 0.7682], ["H", "1a", 0.9414, 0.7286, 0.3843], ["H", "1a", 0.9612, 0.2398, 0.7], ["H", "1a", 0.9698, 0.3002, 0.246], ["H", "1a", 1.0031, 0.5518, 0.9859], ["Cl", "1a", 0.7816, 0.1468, 0.8738], ["Cl", "1a", 0.8432, 0.9744, 0.1646]], "relaxed_in": "r²SCAN+rVV10", "starting_structure": "a measured one from the Crystallography Open Database"}, "ground_state": {"method": "r²SCAN+rVV10", "program": "our DFT code", "energy_above_hull_meV_per_atom": 45, "magnetic_order": "none"}, "notes_on_the_results": {"notes": ["The basins leave out 3% of the cell, where the density is under 0.001 electrons per bohr³.", "The remaining notes are on the crystal's structure and ground state.", "Its volume ends 5% smaller than in the measured structure from which it began. The calculation leaves out thermal and zero-point expansion."]}, "run_times": {"this_property": ["Our DFT code, r²SCAN+rVV10 single point with Bader charges (79 atoms, 72 k-points): 65 s on 16 vCPUs (AMD EPYC)."]}}